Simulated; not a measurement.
{"material": "amorphous Ge₀.₇Si₀.₃O₁.₇₁N₀.₁₉ on 4H-SiC", "family": "amorphous insulators on GaN and silicon carbide", "design": {"channel": "4H-SiC", "host": "Ge", "guest": "Si", "share": 0.3, "nitrogen": 0.1}, "what": "one periodic stack of amorphous Ge₀.₇Si₀.₃O₁.₇₁N₀.₁₉ and 4H-SiC(0001), with two interfaces", "formula": "C120Ge26H24N8O74Si131", "method": "Quenched from the melt with the learned potential PET-MAD, and partly relaxed in r²SCAN with the channel's inner planes held. The barriers use this stack's line-up, HSE06 edges for the channel, and dielectric-dependent PBE0 edges for the vibrating glass. The channel is two mirrored halves, whose backs are capped with hydrogen and face each other across a gap.", "check_against_measurements": {"summary": "Barriers for holes were compared with 18 photoemission values from three groups, mostly of simple oxides on GaN. A change of insulator within one group's values was 0.63 eV off, against 1.03 eV for predicting no change, but among the metal oxides alone it was hardly better than predicting no change. Barriers for electrons failed the same check (1.6 eV off, no better than no change), and oxynitrides, the interface's own dipole and the other properties are unchecked.", "properties": {"barrier for holes": {"bar": "missed, with an error in a change of 0.63 eV, where 0.5 was allowed and predicting no change gives 1.03", "least_change_taken_as_resolved": "0.65 eV"}}, "failed": {"barrier for electrons": "an error in a change of 1.63 eV, against a bar of 0.50 and 1.60 for predicting no change"}}, "known_limit": "Against 12 measured cases on GaN and SiC, ten of this method's conduction edges were within about 0.8 eV, as often high as low. MgO's was about 3 eV too low, and that of an oxide of Al and Ti 1.5 eV too high. So a change in the barrier for electrons between insulators was no better than predicting none.", "caveats": ["By our own rule, a cell is partly crystallised if its cations' strongest Bragg peak is over half a perfect crystal's. Glassy ones have 0.15 to 0.4 of it, and some lie between.", "The hybrid's gaps of these glasses can miss those of real films by about 2 eV either way. Silica's is 9.9 eV against a measured 8.9 (Afanas'ev and Stesmans, 2000), and MgO's barriers on GaN are 2.3 eV for holes and 0.1 for electrons, against a measured 1.2 and 2.8 (Supardan and colleagues, 2019)."], "quench_ps": 13.8, "partly_crystallised": false, "strongest_bragg_peak_of_the_cations": 0.167, "barriers_ev": {"electrons": 0.303, "holes": 2.858}, "r2scan_gap_at_one_k_point_ev": 1.98, "largest_force_left_ev_angstrom": 0.065, "structure_from_learned_potential": {"lattice_angstrom": [[9.228, 5.328, 0.0], [-9.228, 5.328, 0.0], [0.0, 0.0, 46.972]], "sites_fractional": [["Si", 0.0069, 0.5054, 0.5838], ["Si", 0.1715, 0.8313, 0.584], ["Si", 0.0027, 0.0042, 0.5849], ["Si", 0.1665, 0.3357, 0.5826], ["Si", 0.3358, 0.6684, 0.5821], ["Si", 0.3323, 0.1677, 0.582], ["Si", 0.501, 0.4991, 0.5817], ["Si", 0.6626, 0.8291, 0.5848], ["Si", 0.5018, 0.0049, 0.5841], ["Si", 0.6676, 0.3364, 0.5835], ["Si", 0.8407, 0.6792, 0.5855], ["Si", 0.8373, 0.1742, 0.5833], ["C", 0.1693, 0.6684, 0.5687], ["C", 0.334, 0.0003, 0.5701], ["C", 0.1662, 0.1684, 0.5701], ["C", 0.3351, 0.501, 0.5696], ["C", 0.5024, 0.8378, 0.5707], ["C", 0.5008, 0.3332, 0.569], ["C", 0.6698, 0.6683, 0.5699], ["C", 0.8325, 0.0004, 0.5721], ["C", 0.6686, 0.1698, 0.5701], ["C", 0.8367, 0.5063, 0.5724], ["C", 0.0066, 0.8389, 0.5712], ["C", 0.0017, 0.3375, 0.5687], ["Si", 0.1668, 0.6668, 0.5294], ["Si", 0.3331, 0.9994, 0.5299], ["Si", 0.166, 0.1666, 0.5298], ["Si", 0.3333, 0.5, 0.5296], ["Si", 0.5008, 0.8346, 0.5301], ["Si", 0.5003, 0.3331, 0.5294], ["Si", 0.6677, 0.6671, 0.5299], ["Si", 0.8329, 0.9997, 0.5307], ["Si", 0.6669, 0.1671, 0.53], ["Si", 0.8338, 0.5013, 0.5308], ["Si", 0.001, 0.8341, 0.5304], ["Si", 0.0002, 0.3344, 0.5294], ["C", 0.1667, 0.5, 0.5165], ["C", 0.3333, 0.8333, 0.5165], ["C", 0.1667, 1.0, 0.5165], ["C", 0.3333, 0.3333, 0.5165], ["C", 0.5, 0.6667, 0.5165], ["C", 0.5, 0.1667, 0.5165], ["C", 0.6667, 0.5, 0.5165], ["C", 0.8333, 0.8333, 0.5165], ["C", 0.6667, 1.0, 0.5165], ["C", 0.8333, 0.3333, 0.5165], ["C", 0.0, 0.6667, 0.5165], ["C", 0.0, 0.1667, 0.5165], ["Si", 0.1667, 0.5, 0.4762], ["Si", 0.3333, 0.8333, 0.4762], ["Si", 0.1667, 1.0, 0.4762], ["Si", 0.3333, 0.3333, 0.4762], ["Si", 0.5, 0.6667, 0.4762], ["Si", 0.5, 0.1667, 0.4762], ["Si", 0.6667, 0.5, 0.4762], ["Si", 0.8333, 0.8333, 0.4762], ["Si", 0.6667, 1.0, 0.4762], ["Si", 0.8333, 0.3333, 0.4762], ["Si", 0.0, 0.6667, 0.4762], ["Si", 0.0, 0.1667, 0.4762], ["C", 0.1667, 0.6667, 0.4628], ["C", 0.3333, 0.0, 0.4628], ["C", 0.1667, 0.1667, 0.4628], ["C", 0.3333, 0.5, 0.4628], ["C", 0.5, 0.8333, 0.4628], ["C", 0.5, 0.3333, 0.4628], ["C", 0.6667, 0.6667, 0.4628], ["C", 0.8333, 0.0, 0.4628], ["C", 0.6667, 0.1667, 0.4628], ["C", 0.8333, 0.5, 0.4628], ["C", 0.0, 0.8333, 0.4628], ["C", 0.0, 0.3333, 0.4628], ["Si", 0.1667, 0.6667, 0.4226], ["Si", 0.3333, 0.0, 0.4226], ["Si", 0.1667, 0.1667, 0.4226], ["Si", 0.3333, 0.5, 0.4226], ["Si", 0.5, 0.8333, 0.4226], ["Si", 0.5, 0.3333, 0.4226], ["Si", 0.6667, 0.6667, 0.4226], ["Si", 0.8333, 0.0, 0.4226], ["Si", 0.6667, 0.1667, 0.4226], ["Si", 0.8333, 0.5, 0.4226], ["Si", 0.0, 0.8333, 0.4226], ["Si", 0.0, 0.3333, 0.4226], ["C", 1.0, 0.5, 0.4093], ["C", 0.1667, 0.8333, 0.4093], ["C", 0.0, 0.0, 0.4093], ["C", 0.1667, 0.3333, 0.4093], ["C", 0.3333, 0.6667, 0.4093], ["C", 0.3333, 0.1667, 0.4093], ["C", 0.5, 0.5, 0.4093], ["C", 0.6667, 0.8333, 0.4093], ["C", 0.5, 1.0, 0.4093], ["C", 0.6667, 0.3333, 0.4093], ["C", 0.8333, 0.6667, 0.4093], ["C", 0.8333, 0.1667, 0.4093], ["Si", 1.0, 0.5, 0.369], ["Si", 0.1667, 0.8333, 0.369], ["Si", 0.0, 0.0, 0.369], ["Si", 0.1667, 0.3333, 0.369], ["Si", 0.3333, 0.6667, 0.369], ["Si", 0.3333, 0.1667, 0.369], ["Si", 0.5, 0.5, 0.369], ["Si", 0.6667, 0.8333, 0.369], ["Si", 0.5, 1.0, 0.369], ["Si", 0.6667, 0.3333, 0.369], ["Si", 0.8333, 0.6667, 0.369], ["Si", 0.8333, 0.1667, 0.369], ["C", 0.1667, 0.6667, 0.3556], ["C", 0.3333, 0.0, 0.3556], ["C", 0.1667, 0.1667, 0.3556], ["C", 0.3333, 0.5, 0.3556], ["C", 0.5, 0.8333, 0.3556], ["C", 0.5, 0.3333, 0.3556], ["C", 0.6667, 0.6667, 0.3556], ["C", 0.8333, 0.0, 0.3556], ["C", 0.6667, 0.1667, 0.3556], ["C", 0.8333, 0.5, 0.3556], ["C", 0.0, 0.8333, 0.3556], ["C", 0.0, 0.3333, 0.3556], ["H", 0.1667, 0.6667, 0.3328], ["H", 0.3333, 0.0, 0.3328], ["H", 0.1667, 0.1667, 0.3328], ["H", 0.3333, 0.5, 0.3328], ["H", 0.5, 0.8333, 0.3328], ["H", 0.5, 0.3333, 0.3328], ["H", 0.6667, 0.6667, 0.3328], ["H", 0.8333, 0.0, 0.3328], ["H", 0.6667, 0.1667, 0.3328], ["H", 0.8333, 0.5, 0.3328], ["H", 0.0, 0.8333, 0.3328], ["H", 0.0, 0.3333, 0.3328], ["Si", 0.0013, 0.5025, 0.0009], ["Si", 0.1656, 0.8267, 0.9999], ["Si", 0.993, 0.9947, 0.9999], ["Si", 0.1735, 0.335, 0.9997], ["Si", 0.3301, 0.6657, 0.0005], ["Si", 0.3313, 0.1658, 0.0004], ["Si", 0.5006, 0.5014, 0.0008], ["Si", 0.6639, 0.832, 0.0016], ["Si", 0.5004, 0.0044, 0.9994], ["Si", 0.6681, 0.3351, 0.0012], ["Si", 0.8298, 0.666, 0.9992], ["Si", 0.8388, 0.1662, 0.9991], ["C", 0.1666, 0.6652, 0.0153], ["C", 0.3323, 0.0001, 0.0128], ["C", 0.1641, 0.1635, 0.0126], ["C", 0.335, 0.501, 0.0138], ["C", 0.4978, 0.8358, 0.0127], ["C", 0.4979, 0.3321, 0.0135], ["C", 0.6659, 0.6662, 0.0145], ["C", 0.8313, 0.9989, 0.0141], ["C", 0.6705, 0.1676, 0.0128], ["C", 0.8327, 0.5014, 0.0134], ["C", 0.9987, 0.8313, 0.0124], ["C", 0.0037, 0.3337, 0.0124], ["Si", 0.1666, 0.6664, 0.0542], ["Si", 0.3331, 1.0, 0.0534], ["Si", 0.1663, 0.166, 0.0534], ["Si", 0.3333, 0.5003, 0.0537], ["Si", 0.4993, 0.834, 0.0534], ["Si", 0.4994, 0.3331, 0.0538], ["Si", 0.6667, 0.6664, 0.054], ["Si", 0.833, 1.0, 0.0538], ["Si", 0.6678, 0.1665, 0.0533], ["Si", 0.8333, 0.5007, 0.0536], ["Si", 0.9995, 0.8327, 0.0531], ["Si", 0.0009, 0.3335, 0.0532], ["C", 0.1667, 0.5, 0.0669], ["C", 0.3333, 0.8333, 0.0669], ["C", 0.1667, 1.0, 0.0669], ["C", 0.3333, 0.3333, 0.0669], ["C", 0.5, 0.6667, 0.0669], ["C", 0.5, 0.1667, 0.0669], ["C", 0.6667, 0.5, 0.0669], ["C", 0.8333, 0.8333, 0.0669], ["C", 0.6667, 1.0, 0.0669], ["C", 0.8333, 0.3333, 0.0669], ["C", 0.0, 0.6667, 0.0669], ["C", 0.0, 0.1667, 0.0669], ["Si", 0.1667, 0.5, 0.1072], ["Si", 0.3333, 0.8333, 0.1072], ["Si", 0.1667, 1.0, 0.1072], ["Si", 0.3333, 0.3333, 0.1072], ["Si", 0.5, 0.6667, 0.1072], ["Si", 0.5, 0.1667, 0.1072], ["Si", 0.6667, 0.5, 0.1072], ["Si", 0.8333, 0.8333, 0.1072], ["Si", 0.6667, 1.0, 0.1072], ["Si", 0.8333, 0.3333, 0.1072], ["Si", 0.0, 0.6667, 0.1072], ["Si", 0.0, 0.1667, 0.1072], ["C", 0.1667, 0.6667, 0.1206], ["C", 0.3333, 0.0, 0.1206], ["C", 0.1667, 0.1667, 0.1206], ["C", 0.3333, 0.5, 0.1206], ["C", 0.5, 0.8333, 0.1206], ["C", 0.5, 0.3333, 0.1206], ["C", 0.6667, 0.6667, 0.1206], ["C", 0.8333, 0.0, 0.1206], ["C", 0.6667, 0.1667, 0.1206], ["C", 0.8333, 0.5, 0.1206], ["C", 0.0, 0.8333, 0.1206], ["C", 0.0, 0.3333, 0.1206], ["Si", 0.1667, 0.6667, 0.1608], ["Si", 0.3333, 0.0, 0.1608], ["Si", 0.1667, 0.1667, 0.1608], ["Si", 0.3333, 0.5, 0.1608], ["Si", 0.5, 0.8333, 0.1608], ["Si", 0.5, 0.3333, 0.1608], ["Si", 0.6667, 0.6667, 0.1608], ["Si", 0.8333, 0.0, 0.1608], ["Si", 0.6667, 0.1667, 0.1608], ["Si", 0.8333, 0.5, 0.1608], ["Si", 0.0, 0.8333, 0.1608], ["Si", 0.0, 0.3333, 0.1608], ["C", 1.0, 0.5, 0.1741], ["C", 0.1667, 0.8333, 0.1741], ["C", 0.0, 0.0, 0.1741], ["C", 0.1667, 0.3333, 0.1741], ["C", 0.3333, 0.6667, 0.1741], ["C", 0.3333, 0.1667, 0.1741], ["C", 0.5, 0.5, 0.1741], ["C", 0.6667, 0.8333, 0.1741], ["C", 0.5, 1.0, 0.1741], ["C", 0.6667, 0.3333, 0.1741], ["C", 0.8333, 0.6667, 0.1741], ["C", 0.8333, 0.1667, 0.1741], ["Si", 1.0, 0.5, 0.2144], ["Si", 0.1667, 0.8333, 0.2144], ["Si", 0.0, 0.0, 0.2144], ["Si", 0.1667, 0.3333, 0.2144], ["Si", 0.3333, 0.6667, 0.2144], ["Si", 0.3333, 0.1667, 0.2144], ["Si", 0.5, 0.5, 0.2144], ["Si", 0.6667, 0.8333, 0.2144], ["Si", 0.5, 1.0, 0.2144], ["Si", 0.6667, 0.3333, 0.2144], ["Si", 0.8333, 0.6667, 0.2144], ["Si", 0.8333, 0.1667, 0.2144], ["C", 0.1667, 0.6667, 0.2278], ["C", 0.3333, 0.0, 0.2278], ["C", 0.1667, 0.1667, 0.2278], ["C", 0.3333, 0.5, 0.2278], ["C", 0.5, 0.8333, 0.2278], ["C", 0.5, 0.3333, 0.2278], ["C", 0.6667, 0.6667, 0.2278], ["C", 0.8333, 0.0, 0.2278], ["C", 0.6667, 0.1667, 0.2278], ["C", 0.8333, 0.5, 0.2278], ["C", 0.0, 0.8333, 0.2278], ["C", 0.0, 0.3333, 0.2278], ["H", 0.1667, 0.6667, 0.2506], ["H", 0.3333, 0.0, 0.2506], ["H", 0.1667, 0.1667, 0.2506], ["H", 0.3333, 0.5, 0.2506], ["H", 0.5, 0.8333, 0.2506], ["H", 0.5, 0.3333, 0.2506], ["H", 0.6667, 0.6667, 0.2506], ["H", 0.8333, 0.0, 0.2506], ["H", 0.6667, 0.1667, 0.2506], ["H", 0.8333, 0.5, 0.2506], ["H", 0.0, 0.8333, 0.2506], ["H", 0.0, 0.3333, 0.2506], ["N", 0.8392, 0.7088, 0.6223], ["O", 0.6465, 0.9468, 0.7838], ["O", 0.9727, 0.9916, 0.9653], ["O", 0.4269, 0.4194, 0.8099], ["O", 0.5135, 0.191, 0.7188], ["O", 0.4681, 0.0103, 0.8761], ["O", 0.7071, 0.6313, 0.7192], ["O", 0.6589, 0.3334, 0.9665], ["O", 0.2691, 0.7448, 0.8713], ["Si", 0.9836, 0.33, 0.7837], ["Ge", 0.0205, 0.1163, 0.8054], ["O", 0.0096, 0.013, 0.6199], ["O", 0.4291, 0.9037, 0.8234], ["O", 0.1229, 0.5035, 0.9207], ["O", 0.0115, 0.3269, 0.6639], ["Ge", 0.2333, 0.2435, 0.9381], ["O", 0.3421, 0.1771, 0.9631], ["Ge", 0.9145, 0.6247, 0.8476], ["Ge", 0.3245, 0.6368, 0.6932], ["O", 0.5014, 0.0286, 0.9643], ["N", 0.7296, 0.9083, 0.7295], ["O", 0.3784, 0.7633, 0.7216], ["Ge", 0.5812, 0.9981, 0.8498], ["Si", 0.3011, 0.8415, 0.7368], ["Ge", 0.2673, 0.7476, 0.8326], ["O", 0.7644, 0.4657, 0.8342], ["N", 0.0364, 0.51, 0.6205], ["O", 0.2123, 0.4575, 0.7022], ["O", 0.8923, 0.9917, 0.8272], ["Ge", 0.4907, 0.176, 0.6321], ["O", 0.7122, 0.1519, 0.7444], ["Ge", 0.1647, 0.6458, 0.9482], ["O", 0.0839, 0.7028, 0.8268], ["O", 0.8009, 0.8834, 0.6686], ["Ge", 0.7253, 0.2911, 0.8214], ["O", 0.0594, 0.1592, 0.9238], ["O", 0.2041, 0.3386, 0.9652], ["O", 0.967, 0.2063, 0.7146], ["Ge", 0.0114, 0.3783, 0.6989], ["N", 0.9567, 0.1617, 0.773], ["O", 0.7986, 0.773, 0.7679], ["O", 0.0597, 0.4583, 0.8628], ["Ge", 0.931, 0.8755, 0.6456], ["O", 0.3369, 0.1681, 0.6168], ["O", 0.8579, 0.1585, 0.9643], ["Si", 0.1256, 0.9442, 0.7017], ["O", 0.1477, 0.3315, 0.617], ["O", 0.1711, 0.7302, 0.7572], ["O", 0.5096, 0.5103, 0.9656], ["Ge", 0.8528, 0.0943, 0.7403], ["O", 0.6385, 0.7969, 0.6195], ["Ge", 0.175, 0.4346, 0.8417], ["O", 0.659, 0.8202, 0.9668], ["O", 0.3181, 0.658, 0.966], ["Si", 0.581, 0.5624, 0.6948], ["O", 0.8607, 0.3577, 0.795], ["Si", 0.8506, 0.7205, 0.7394], ["Si", 0.0346, 0.582, 0.7453], ["Ge", 0.6639, 0.8742, 0.6921], ["O", 0.2374, 0.1224, 0.7025], ["O", 0.0726, 0.3147, 0.8125], ["O", 0.1971, 0.755, 0.9165], ["O", 0.3492, 0.2884, 0.9097], ["Si", 0.0112, 0.3422, 0.6309], ["O", 0.2398, 0.331, 0.8572], ["Ge", 0.6545, 0.6681, 0.9503], ["O", 0.3293, 0.671, 0.6166], ["O", 0.0049, 0.5155, 0.9668], ["O", 0.4102, 0.969, 0.7578], ["N", 0.5161, 0.6816, 0.6883], ["Ge", 0.6608, 0.1741, 0.707], ["O", 0.6218, 0.0155, 0.6873], ["Ge", 0.3275, 0.2738, 0.8331], ["O", 0.8082, 0.666, 0.9642], ["O", 0.0589, 0.455, 0.7604], ["O", 0.9558, 0.6122, 0.8832], ["O", 0.6276, 0.6903, 0.9147], ["O", 0.039, 0.5511, 0.712], ["O", 0.0656, 0.8961, 0.6695], ["O", 0.4585, 0.3951, 0.7012], ["Ge", 0.5769, 0.0616, 0.7738], ["O", 0.6592, 0.5648, 0.6652], ["Ge", 0.4094, 0.1731, 0.8917], ["O", 0.4263, 0.2235, 0.8553], ["Ge", 0.4563, 0.5968, 0.8055], ["N", 0.3018, 0.5982, 0.823], ["O", 0.5774, 0.1937, 0.7956], ["Ge", 0.6515, 0.806, 0.7633], ["N", 0.6394, 0.8681, 0.8651], ["Si", 0.1914, 0.6677, 0.6327], ["O", 0.6498, 0.3252, 0.6184], ["O", 0.4996, 0.0237, 0.6191], ["Ge", 0.1043, 0.5901, 0.8911], ["Ge", 0.5188, 0.1868, 0.9489], ["O", 0.8967, 0.6047, 0.7508], ["O", 0.4817, 0.6481, 0.7691], ["Ge", 0.6293, 0.8522, 0.9039], ["Si", 0.3488, 0.8804, 0.8986], ["O", 0.8601, 0.2087, 0.6175], ["O", 0.2364, 0.8906, 0.7109], ["N", 0.7359, 0.1651, 0.8435], ["O", 0.8114, 0.3289, 0.6967], ["O", 0.7895, 0.9861, 0.9198], ["O", 0.5045, 0.497, 0.6165], ["O", 0.1902, 0.1325, 0.812], ["O", 0.9865, 0.8637, 0.7238], ["O", 0.6338, 0.7199, 0.8154], ["O", 0.1682, 0.8055, 0.9662], ["Ge", 0.7543, 0.8285, 0.8421], ["Si", 0.9124, 0.0715, 0.9432], ["O", 0.8513, 0.7471, 0.8533], ["O", 0.4709, 0.1916, 0.6677], ["O", 0.2348, 0.6814, 0.6659], ["O", 0.5656, 0.235, 0.9139], ["Si", 0.4123, 0.2253, 0.6974], ["Ge", 0.6512, 0.6434, 0.6333], ["O", 0.2947, 0.0031, 0.9072], ["O", 0.4703, 0.8494, 0.9149], ["O", 0.1739, 0.8026, 0.6189]]}, "structure_after_r2scan": {"lattice_angstrom": [[9.228, 5.328, 0.0], [-9.228, 5.328, 0.0], [0.0, 0.0, 46.972]], "sites_fractional": [["Si", 0.0058, 0.5035, 0.5835], ["Si", 0.1703, 0.8299, 0.5838], ["Si", 0.0021, 0.0026, 0.5848], ["Si", 0.166, 0.334, 0.5824], ["Si", 0.3353, 0.6674, 0.582], ["Si", 0.3316, 0.1663, 0.582], ["Si", 0.4995, 0.4975, 0.5816], ["Si", 0.662, 0.8279, 0.5847], ["Si", 0.5011, 0.0034, 0.5838], ["Si", 0.6666, 0.3347, 0.5834], ["Si", 0.8395, 0.6769, 0.5851], ["Si", 0.8364, 0.1723, 0.5831], ["C", 0.1686, 0.6671, 0.5686], ["C", 0.333, 0.9989, 0.5701], ["C", 0.1659, 0.1672, 0.5701], ["C", 0.3341, 0.4999, 0.5696], ["C", 0.5019, 0.8365, 0.5706], ["C", 0.4999, 0.3322, 0.569], ["C", 0.6686, 0.6668, 0.5698], ["C", 0.832, 0.9992, 0.5721], ["C", 0.6682, 0.1686, 0.5701], ["C", 0.8358, 0.5045, 0.5724], ["C", 0.0058, 0.8374, 0.5711], ["C", 0.0012, 0.3359, 0.5686], ["Si", 0.1666, 0.6665, 0.5294], ["Si", 0.3329, 0.9991, 0.5299], ["Si", 0.1661, 0.1663, 0.5298], ["Si", 0.333, 0.4997, 0.5296], ["Si", 0.5007, 0.8345, 0.5301], ["Si", 0.5001, 0.333, 0.5294], ["Si", 0.6674, 0.6668, 0.5299], ["Si", 0.8327, 0.9994, 0.5307], ["Si", 0.6668, 0.1668, 0.53], ["Si", 0.8336, 0.5009, 0.5307], ["Si", 0.0011, 0.8339, 0.5304], ["Si", 0.0002, 0.3341, 0.5294], ["C", 0.1667, 0.5, 0.5165], ["C", 0.3333, 0.8333, 0.5165], ["C", 0.1667, 1.0, 0.5165], ["C", 0.3333, 0.3333, 0.5165], ["C", 0.5, 0.6667, 0.5165], ["C", 0.5, 0.1667, 0.5165], ["C", 0.6667, 0.5, 0.5165], ["C", 0.8333, 0.8333, 0.5165], ["C", 0.6667, 1.0, 0.5165], ["C", 0.8333, 0.3333, 0.5165], ["C", 0.0, 0.6667, 0.5165], ["C", 0.0, 0.1667, 0.5165], ["Si", 0.1667, 0.5, 0.4762], ["Si", 0.3333, 0.8333, 0.4762], ["Si", 0.1667, 1.0, 0.4762], ["Si", 0.3333, 0.3333, 0.4762], ["Si", 0.5, 0.6667, 0.4762], ["Si", 0.5, 0.1667, 0.4762], ["Si", 0.6667, 0.5, 0.4762], ["Si", 0.8333, 0.8333, 0.4762], ["Si", 0.6667, 1.0, 0.4762], ["Si", 0.8333, 0.3333, 0.4762], ["Si", 0.0, 0.6667, 0.4762], ["Si", 0.0, 0.1667, 0.4762], ["C", 0.1667, 0.6667, 0.4628], ["C", 0.3333, 0.0, 0.4628], ["C", 0.1667, 0.1667, 0.4628], ["C", 0.3333, 0.5, 0.4628], ["C", 0.5, 0.8333, 0.4628], ["C", 0.5, 0.3333, 0.4628], ["C", 0.6667, 0.6667, 0.4628], ["C", 0.8333, 0.0, 0.4628], ["C", 0.6667, 0.1667, 0.4628], ["C", 0.8333, 0.5, 0.4628], ["C", 0.0, 0.8333, 0.4628], ["C", 0.0, 0.3333, 0.4628], ["Si", 0.1667, 0.6667, 0.4226], ["Si", 0.3333, 0.0, 0.4226], ["Si", 0.1667, 0.1667, 0.4226], ["Si", 0.3333, 0.5, 0.4226], ["Si", 0.5, 0.8333, 0.4226], ["Si", 0.5, 0.3333, 0.4226], ["Si", 0.6667, 0.6667, 0.4226], ["Si", 0.8333, 0.0, 0.4226], ["Si", 0.6667, 0.1667, 0.4226], ["Si", 0.8333, 0.5, 0.4226], ["Si", 0.0, 0.8333, 0.4226], ["Si", 0.0, 0.3333, 0.4226], ["C", 1.0, 0.5, 0.4093], ["C", 0.1667, 0.8333, 0.4093], ["C", 0.0, 0.0, 0.4093], ["C", 0.1667, 0.3333, 0.4093], ["C", 0.3333, 0.6667, 0.4093], ["C", 0.3333, 0.1667, 0.4093], ["C", 0.5, 0.5, 0.4093], ["C", 0.6667, 0.8333, 0.4093], ["C", 0.5, 1.0, 0.4093], ["C", 0.6667, 0.3333, 0.4093], ["C", 0.8333, 0.6667, 0.4093], ["C", 0.8333, 0.1667, 0.4093], ["Si", 1.0, 0.5, 0.369], ["Si", 0.1667, 0.8333, 0.369], ["Si", 0.0, 0.0, 0.369], ["Si", 0.1667, 0.3333, 0.369], ["Si", 0.3333, 0.6667, 0.369], ["Si", 0.3333, 0.1667, 0.369], ["Si", 0.5, 0.5, 0.369], ["Si", 0.6667, 0.8333, 0.369], ["Si", 0.5, 1.0, 0.369], ["Si", 0.6667, 0.3333, 0.369], ["Si", 0.8333, 0.6667, 0.369], ["Si", 0.8333, 0.1667, 0.369], ["C", 0.1667, 0.6667, 0.3556], ["C", 0.3333, 0.0, 0.3556], ["C", 0.1667, 0.1667, 0.3556], ["C", 0.3333, 0.5, 0.3556], ["C", 0.5, 0.8333, 0.3556], ["C", 0.5, 0.3333, 0.3556], ["C", 0.6667, 0.6667, 0.3556], ["C", 0.8333, 0.0, 0.3556], ["C", 0.6667, 0.1667, 0.3556], ["C", 0.8333, 0.5, 0.3556], ["C", 0.0, 0.8333, 0.3556], ["C", 0.0, 0.3333, 0.3556], ["H", 0.1667, 0.6667, 0.3328], ["H", 0.3333, 0.0, 0.3328], ["H", 0.1667, 0.1667, 0.3328], ["H", 0.3333, 0.5, 0.3328], ["H", 0.5, 0.8333, 0.3328], ["H", 0.5, 0.3333, 0.3328], ["H", 0.6667, 0.6667, 0.3328], ["H", 0.8333, 0.0, 0.3328], ["H", 0.6667, 0.1667, 0.3328], ["H", 0.8333, 0.5, 0.3328], ["H", 0.0, 0.8333, 0.3328], ["H", 0.0, 0.3333, 0.3328], ["Si", 0.9996, 0.5013, 0.0007], ["Si", 0.1649, 0.8263, 0.9997], ["Si", 0.992, 0.9942, 0.9999], ["Si", 0.1721, 0.3345, 0.9997], ["Si", 0.3292, 0.6646, 0.0004], ["Si", 0.3302, 0.1648, 0.0005], ["Si", 0.4994, 0.5003, 0.0008], ["Si", 0.663, 0.8313, 0.0015], ["Si", 0.4992, 0.003, 0.9994], ["Si", 0.667, 0.334, 0.001], ["Si", 0.8295, 0.6655, 0.9993], ["Si", 0.837, 0.165, 0.9992], ["C", 0.1655, 0.6643, 0.0151], ["C", 0.3311, 0.9992, 0.0127], ["C", 0.1631, 0.1628, 0.0125], ["C", 0.3341, 0.5003, 0.0137], ["C", 0.497, 0.8347, 0.0126], ["C", 0.4972, 0.3314, 0.0134], ["C", 0.6652, 0.6656, 0.0144], ["C", 0.8302, 0.998, 0.0141], ["C", 0.6695, 0.1669, 0.0127], ["C", 0.8315, 0.5003, 0.0132], ["C", 0.9984, 0.8311, 0.0123], ["C", 0.0023, 0.333, 0.0123], ["Si", 0.1665, 0.6661, 0.0541], ["Si", 0.3327, 0.9997, 0.0533], ["Si", 0.166, 0.1657, 0.0534], ["Si", 0.3332, 0.5002, 0.0537], ["Si", 0.4992, 0.8339, 0.0533], ["Si", 0.4992, 0.3329, 0.0537], ["Si", 0.6666, 0.6664, 0.054], ["Si", 0.8326, 0.9997, 0.0538], ["Si", 0.6676, 0.1664, 0.0533], ["Si", 0.833, 0.5004, 0.0535], ["Si", 0.9994, 0.8326, 0.0531], ["Si", 0.0008, 0.3333, 0.0531], ["C", 0.1667, 0.5, 0.0669], ["C", 0.3333, 0.8333, 0.0669], ["C", 0.1667, 1.0, 0.0669], ["C", 0.3333, 0.3333, 0.0669], ["C", 0.5, 0.6667, 0.0669], ["C", 0.5, 0.1667, 0.0669], ["C", 0.6667, 0.5, 0.0669], ["C", 0.8333, 0.8333, 0.0669], ["C", 0.6667, 1.0, 0.0669], ["C", 0.8333, 0.3333, 0.0669], ["C", 0.0, 0.6667, 0.0669], ["C", 0.0, 0.1667, 0.0669], ["Si", 0.1667, 0.5, 0.1072], ["Si", 0.3333, 0.8333, 0.1072], ["Si", 0.1667, 1.0, 0.1072], ["Si", 0.3333, 0.3333, 0.1072], ["Si", 0.5, 0.6667, 0.1072], ["Si", 0.5, 0.1667, 0.1072], ["Si", 0.6667, 0.5, 0.1072], ["Si", 0.8333, 0.8333, 0.1072], ["Si", 0.6667, 1.0, 0.1072], ["Si", 0.8333, 0.3333, 0.1072], ["Si", 0.0, 0.6667, 0.1072], ["Si", 0.0, 0.1667, 0.1072], ["C", 0.1667, 0.6667, 0.1206], ["C", 0.3333, 0.0, 0.1206], ["C", 0.1667, 0.1667, 0.1206], ["C", 0.3333, 0.5, 0.1206], ["C", 0.5, 0.8333, 0.1206], ["C", 0.5, 0.3333, 0.1206], ["C", 0.6667, 0.6667, 0.1206], ["C", 0.8333, 0.0, 0.1206], ["C", 0.6667, 0.1667, 0.1206], ["C", 0.8333, 0.5, 0.1206], ["C", 0.0, 0.8333, 0.1206], ["C", 0.0, 0.3333, 0.1206], ["Si", 0.1667, 0.6667, 0.1608], ["Si", 0.3333, 0.0, 0.1608], ["Si", 0.1667, 0.1667, 0.1608], ["Si", 0.3333, 0.5, 0.1608], ["Si", 0.5, 0.8333, 0.1608], ["Si", 0.5, 0.3333, 0.1608], ["Si", 0.6667, 0.6667, 0.1608], ["Si", 0.8333, 0.0, 0.1608], ["Si", 0.6667, 0.1667, 0.1608], ["Si", 0.8333, 0.5, 0.1608], ["Si", 0.0, 0.8333, 0.1608], ["Si", 0.0, 0.3333, 0.1608], ["C", 1.0, 0.5, 0.1741], ["C", 0.1667, 0.8333, 0.1741], ["C", 0.0, 0.0, 0.1741], ["C", 0.1667, 0.3333, 0.1741], ["C", 0.3333, 0.6667, 0.1741], ["C", 0.3333, 0.1667, 0.1741], ["C", 0.5, 0.5, 0.1741], ["C", 0.6667, 0.8333, 0.1741], ["C", 0.5, 1.0, 0.1741], ["C", 0.6667, 0.3333, 0.1741], ["C", 0.8333, 0.6667, 0.1741], ["C", 0.8333, 0.1667, 0.1741], ["Si", 1.0, 0.5, 0.2144], ["Si", 0.1667, 0.8333, 0.2144], ["Si", 0.0, 0.0, 0.2144], ["Si", 0.1667, 0.3333, 0.2144], ["Si", 0.3333, 0.6667, 0.2144], ["Si", 0.3333, 0.1667, 0.2144], ["Si", 0.5, 0.5, 0.2144], ["Si", 0.6667, 0.8333, 0.2144], ["Si", 0.5, 1.0, 0.2144], ["Si", 0.6667, 0.3333, 0.2144], ["Si", 0.8333, 0.6667, 0.2144], ["Si", 0.8333, 0.1667, 0.2144], ["C", 0.1667, 0.6667, 0.2278], ["C", 0.3333, 0.0, 0.2278], ["C", 0.1667, 0.1667, 0.2278], ["C", 0.3333, 0.5, 0.2278], ["C", 0.5, 0.8333, 0.2278], ["C", 0.5, 0.3333, 0.2278], ["C", 0.6667, 0.6667, 0.2278], ["C", 0.8333, 0.0, 0.2278], ["C", 0.6667, 0.1667, 0.2278], ["C", 0.8333, 0.5, 0.2278], ["C", 0.0, 0.8333, 0.2278], ["C", 0.0, 0.3333, 0.2278], ["H", 0.1667, 0.6667, 0.2506], ["H", 0.3333, 0.0, 0.2506], ["H", 0.1667, 0.1667, 0.2506], ["H", 0.3333, 0.5, 0.2506], ["H", 0.5, 0.8333, 0.2506], ["H", 0.5, 0.3333, 0.2506], ["H", 0.6667, 0.6667, 0.2506], ["H", 0.8333, 0.0, 0.2506], ["H", 0.6667, 0.1667, 0.2506], ["H", 0.8333, 0.5, 0.2506], ["H", 0.0, 0.8333, 0.2506], ["H", 0.0, 0.3333, 0.2506], ["N", 0.8368, 0.7057, 0.622], ["O", 0.6424, 0.9378, 0.7831], ["O", 0.971, 0.991, 0.9652], ["O", 0.4203, 0.4095, 0.8092], ["O", 0.5109, 0.184, 0.7186], ["O", 0.4636, 0.0001, 0.875], ["O", 0.7045, 0.6255, 0.719], ["O", 0.657, 0.3309, 0.966], ["O", 0.263, 0.7353, 0.8707], ["Si", 0.9777, 0.32, 0.7834], ["Ge", 0.0122, 0.1055, 0.8051], ["O", 0.01, 0.0101, 0.6199], ["O", 0.425, 0.891, 0.8227], ["O", 0.1213, 0.4991, 0.9209], ["O", 0.0095, 0.3205, 0.6636], ["Ge", 0.2273, 0.2394, 0.9384], ["O", 0.3394, 0.1734, 0.9628], ["Ge", 0.9093, 0.6139, 0.8472], ["Ge", 0.3225, 0.6304, 0.6924], ["O", 0.4996, 0.0262, 0.9642], ["N", 0.7256, 0.9012, 0.7287], ["O", 0.3757, 0.7551, 0.7211], ["Ge", 0.576, 0.9856, 0.8493], ["Si", 0.2982, 0.8329, 0.7363], ["Ge", 0.2617, 0.7374, 0.8321], ["O", 0.7603, 0.4545, 0.8338], ["N", 0.0364, 0.5069, 0.6204], ["O", 0.2102, 0.4516, 0.7017], ["O", 0.8851, 0.9774, 0.8264], ["Ge", 0.4901, 0.1729, 0.6317], ["O", 0.7089, 0.1435, 0.7438], ["Ge", 0.1627, 0.6445, 0.9484], ["O", 0.0782, 0.693, 0.8262], ["O", 0.8024, 0.883, 0.6683], ["Ge", 0.7193, 0.2796, 0.8209], ["O", 0.0542, 0.1573, 0.9237], ["O", 0.2028, 0.3378, 0.9651], ["O", 0.9675, 0.2014, 0.7147], ["Ge", 0.0091, 0.3714, 0.6984], ["N", 0.9509, 0.1522, 0.7727], ["O", 0.7953, 0.7676, 0.7675], ["O", 0.0545, 0.4507, 0.8627], ["Ge", 0.9303, 0.8706, 0.6449], ["O", 0.3364, 0.1661, 0.6169], ["O", 0.8534, 0.1553, 0.9643], ["Si", 0.123, 0.9373, 0.7014], ["O", 0.1462, 0.3279, 0.6169], ["O", 0.1693, 0.7223, 0.757], ["O", 0.5089, 0.5092, 0.9655], ["Ge", 0.8499, 0.0861, 0.7396], ["O", 0.637, 0.7943, 0.6195], ["Ge", 0.1681, 0.4251, 0.8415], ["O", 0.6581, 0.8184, 0.9667], ["O", 0.3158, 0.6558, 0.9658], ["Si", 0.5796, 0.5565, 0.6942], ["O", 0.853, 0.346, 0.7942], ["Si", 0.8481, 0.7145, 0.7391], ["Si", 0.0316, 0.5745, 0.7453], ["Ge", 0.6623, 0.8678, 0.6912], ["O", 0.2359, 0.1152, 0.7023], ["O", 0.0627, 0.3037, 0.8127], ["O", 0.1922, 0.7493, 0.9159], ["O", 0.3408, 0.2815, 0.9094], ["Si", 0.0098, 0.3389, 0.6306], ["O", 0.2324, 0.321, 0.8568], ["Ge", 0.6546, 0.6664, 0.9507], ["O", 0.3286, 0.6707, 0.6165], ["O", 0.0024, 0.5154, 0.9665], ["O", 0.4078, 0.9611, 0.7571], ["N", 0.5142, 0.6752, 0.6874], ["Ge", 0.6568, 0.1663, 0.7063], ["O", 0.6183, 0.0079, 0.6867], ["Ge", 0.3203, 0.2648, 0.8326], ["O", 0.8087, 0.6651, 0.9642], ["O", 0.0553, 0.448, 0.7608], ["O", 0.9498, 0.6024, 0.8828], ["O", 0.6272, 0.6869, 0.915], ["O", 0.0348, 0.5425, 0.7121], ["O", 0.0629, 0.8896, 0.6693], ["O", 0.4578, 0.3889, 0.7007], ["Ge", 0.5742, 0.0536, 0.7731], ["O", 0.6597, 0.5619, 0.6649], ["Ge", 0.3998, 0.1678, 0.8917], ["O", 0.4191, 0.215, 0.855], ["Ge", 0.4496, 0.5874, 0.8048], ["N", 0.294, 0.587, 0.8222], ["O", 0.5714, 0.1831, 0.7952], ["Ge", 0.6473, 0.7985, 0.7622], ["N", 0.6357, 0.8592, 0.8653], ["Si", 0.1895, 0.665, 0.6323], ["O", 0.6482, 0.3229, 0.6185], ["O", 0.4989, 0.0212, 0.619], ["Ge", 0.0991, 0.5822, 0.8912], ["Ge", 0.5156, 0.1836, 0.9491], ["O", 0.8949, 0.5995, 0.7508], ["O", 0.4784, 0.6397, 0.7685], ["Ge", 0.6252, 0.8469, 0.9043], ["Si", 0.3432, 0.8733, 0.8975], ["O", 0.8587, 0.2064, 0.6173], ["O", 0.2321, 0.8815, 0.7107], ["N", 0.7308, 0.1515, 0.8422], ["O", 0.8087, 0.3206, 0.6965], ["O", 0.7852, 0.9836, 0.9197], ["O", 0.5031, 0.4952, 0.6165], ["O", 0.1823, 0.1227, 0.8118], ["O", 0.9841, 0.858, 0.7237], ["O", 0.6259, 0.7092, 0.8156], ["O", 0.1683, 0.805, 0.9659], ["Ge", 0.7472, 0.8165, 0.8421], ["Si", 0.9079, 0.0688, 0.9433], ["O", 0.845, 0.7353, 0.8529], ["O", 0.47, 0.1841, 0.6676], ["O", 0.2329, 0.6774, 0.6657], ["O", 0.5554, 0.2236, 0.9135], ["Si", 0.4106, 0.2188, 0.697], ["Ge", 0.6494, 0.6409, 0.633], ["O", 0.2843, 0.9934, 0.9047], ["O", 0.4643, 0.8423, 0.9144], ["O", 0.1711, 0.7995, 0.6188]]}, "definitions": "The barrier for holes is the channel's valence edge less the insulator's, and that for electrons is the insulator's conduction edge less the channel's. By our own rule, the glass's valence edge passes over one filled level for every 20 anions, which in oxides usually puts it 0.2 to 0.7 eV under the highest, and with nitrogen can put it further. Its conduction edge passes over up to as many empty levels that are spread over fewer than ten atoms.", "run_times": ["r²SCAN and HSE06 on the channel's crystal (8 atoms): 8 s on 16 vCPUs (Intel Xeon).", "melt, quench and vibrations of the glass with PET-MAD, 6 runs (116 atoms): 2,168 to 2,558 s each on 4 vCPUs (AMD EPYC).", "r²SCAN relaxation of the glass in the DFT code, 5 runs (116 atoms): 265 to 1,025 s each on 16 vCPUs (Intel Xeon).", "levels of the glass in the DFT code, once with HSE06 and twice with dielectric-dependent PBE0, 5 runs (116 atoms): 585 to 1,162 s each on 16 vCPUs (Intel Xeon).", "r²SCAN relaxation of the glass in the DFT code, with no result: 344 s on 16 vCPUs (Intel Xeon).", "melt and quench of the insulator on the channel with PET-MAD, 10 runs (287 atoms): 1,074 to 1,807 s each on 16 vCPUs (AMD EPYC, Intel Xeon).", "r²SCAN relaxation of the stack in the DFT code, 10 runs (383 atoms): 237 to 685 s each on 16 vCPUs (Intel Xeon)."]}